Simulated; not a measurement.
{"material": "La₀.₅Y₀.₅Sc₀.₇₅Lu₀.₂₅O₃/KSbO₃ on DyScO₃(001)", "family": "junctions of perovskite oxides", "design": {"substrate": "DyScO3", "face": "001", "first": "La0.5Y0.5Sc0.75Lu0.25O3", "second": "KSbO3"}, "method": "PAW at 520 eV. Each layer is relaxed in r²SCAN as a strained bulk crystal. Its band edges are those of a dielectric-dependent hybrid, which is PBE0 with its share of exact exchange set once to the inverse of the layer's electronic permittivity in r²SCAN. r²SCAN adds the shifts from a finer k-mesh and from spin–orbit coupling. The potentials at the atoms of an r²SCAN superlattice line up the two layers, whose middles are held while the interfaces relax, and the barriers are the mean of its two interfaces'.", "check_against_measurements": {"summary": "The barrier for holes was compared with five measured junctions (Schafranek et al., 2011; Treske et al., 2015; Baniecki et al., 2017; Kim et al., 2019; Hoffmann et al., 2026), which are too few for a verdict. Two of the five are photoemission values that their authors think 0.3 and 0.4 eV too small, and two more junctions were left out since laboratories disagree. Its mean error was 0.58 eV in a value, more than the measured values' mean size of 0.34 eV, and 0.43 eV in a change between two junctions, which beats predicting no change (0.73 eV) only through one of the five. Two barriers calculated as 1.1 eV were measured as 0.16 and 0.30 eV, and one calculated as −0.54 eV as 0.15 eV. HSE06, which hadn't been chosen beforehand, did better on the same five, with 0.37 eV in a value and 0.16 eV in a change. The barrier for electrons did worse than predicting no change, with a mean error of 1.2 eV on six junctions, whose values were derived from valence offsets and gaps, or from tunnelling fits that their authors call underestimates (Kim et al., 2017 and 2019; Cho et al., 2021). Alloys and the gaps are unchecked.", "properties": {"barrier for holes": {"bar": "missed, with too few cases, an error in a change of 0.43 eV, against a bar of 0.35 and 0.73 for predicting no change, and an error in a value of 0.58 eV, against a bar of 0.17", "least_change_taken_as_resolved": "0.75 eV"}}, "failed": {"barrier for electrons": "an error in a change of 0.83 eV, against a bar of 0.13 and 0.27 for predicting no change"}}, "no_result": "A layer has next to no gap in r²SCAN, so it has no permittivity to set the hybrid by.", "run_times": ["r²SCAN relaxation of a strained layer in the DFT code, 4 runs (20 atoms): 48 to 192 s each on 16 vCPUs (Intel Xeon).", "r²SCAN bands and permittivity of a strained layer in the DFT code (20 atoms): 188 s on 16 vCPUs (Intel Xeon).", "r²SCAN bands and permittivity of a strained layer in the DFT code, with no result: 6 s on 16 vCPUs (AMD EPYC).", "r²SCAN relaxation of the superlattice (120 atoms): 687 s on 16 vCPUs (Intel Xeon)."]}